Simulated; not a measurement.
{"formula": "Sc6CrRh5", "space_group": "Immm", "property": "orbital make-up of the electronic states", "method": {"name": "r²SCAN, with Löwdin's projections of the states", "program": "our DFT code", "known_error": "In our tests on 61 crystals, our DFT code and VASP agreed within 0.05 eV on a centre and 1 point on a share nine times in ten, but another choice of orbitals often changes a share by 10 to 60% of itself, and typically moves a centre by 0.1 eV, or by 0.3 for an early metal's d and 0.7 for a metal's p."}, "notes": ["Our DFT code projects the states on free atoms' orbitals, made orthogonal by Löwdin's method, and our own script averages over energy, so counts and shares are approximate.", "A shell's centre is the mean energy of the middle 80% of its filled states, over all its element's atoms, and its marks are the means around their 10% and 90% points. Its count includes its share of the bonds, so a formally empty shell has one too.", "Energies are from the Fermi level, and states are counted down to −12 eV, or −17 for Sc 3d and Cr 3d. A shell may have gaps between its marks, so its centre is a mean and needn't be a level. Weight in a distant band can pull a mark far out, and the centre too.", "Densities of states are of both spins, and are converged to about 5%, except beside narrow peaks and in dips. Those at the Fermi level are averaged over about 0.1 eV, so beside a steep edge they take in its tail.", "The rest of the states lies in shells that aren't named, such as most elements' outer s, or in no orbital, as between the atoms. Most metals' empty p shells aren't projected on, so their neighbours' counts and shares take in part of that weight.", "The d shell of Sc is wide enough to take in part of the neighbours' states, so its weight in the filled states and at the Fermi level can be too high.", "The remaining notes are on the crystal's structure and ground state.", "r²SCAN puts the magnetic metals Cr, Fe and Co too low in energy beside many of their compounds, so one that has been made can seem unstable, most of all where that element is among its competing phases.", "r²SCAN can give a metal moments that are too large, or that the real one lacks, and can choose the wrong order."], "structure": {"cell": {"a": 4.557, "b": 6.503, "c": 13.697}, "sites": [["Sc", "4g", 0, 0.2591, 0], ["Sc", "8l", 0, 0.2454, 0.33], ["Cr", "2b", 0, 0.5, 0.5], ["Rh", "2c", 0.5, 0.5, 0], ["Rh", "4i", 0, 0, 0.1625], ["Rh", "4j", 0.5, 0, 0.332]], "relaxed_in": "r²SCAN", "starting_structure": "a calculated one from the Alexandria database"}, "values": {"filled_shells": {"Sc 3d": {"electrons_per_atom": 1.8, "centre_eV": -2.57, "lower_mark_eV": -4.1, "upper_mark_eV": -0.7}, "Cr 3d": {"electrons_per_atom": 4.9, "centre_eV": -2.45, "lower_mark_eV": -3.6, "upper_mark_eV": -1.4}, "Rh 4d": {"electrons_per_atom": 8.4, "centre_eV": -2.96, "lower_mark_eV": -4.0, "upper_mark_eV": -1.9}}, "states_at_the_fermi_level_per_eV_per_atom": 0.26, "mean_states_per_eV_per_atom_in_ranges_from_the_fermi_level": {"−1.5 to 0 eV": 0.4, "−0.3 to 0 eV": 0.24, "0 to 0.3 eV": 0.39, "0 to 1.5 eV": 0.92}, "shares_at_the_fermi_level_percent": {"Sc 3d": 37, "Rh 4d": 33, "Cr 3d": 6, "the rest": 25}, "states_at_the_fermi_level_per_eV_per_atom_of_its_element": {"Sc 3d": 0.19, "Cr 3d": 0.18, "Rh 4d": 0.21}}, "ground_state": {"method": "r²SCAN", "program": "our DFT code", "energy_above_hull_meV_per_atom": 20, "magnetic_order": "antiferromagnetic"}, "notes_on_the_results": {"notes": ["Within 1.5 eV of the Fermi level the density of states, per eV and atom and averaged over about 0.1 eV, is highest (1.32) at the upper end of that range. Within 1.5 eV of the Fermi level it is lowest (0.23) at −0.15 eV."]}, "run_times": {"this_property": ["Our DFT code, r²SCAN single point with density of states (24 atoms, 8×8×8 k-mesh, 15×15×15 k-mesh for the density of states, spin-polarised): 10 min on 16 vCPUs (AMD EPYC)."]}}